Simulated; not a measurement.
{"formula": "Cu2CdGeSe3S", "space_group": "Cm", "property": "surface energy and band edges", "of": {"face": "(1 1 0)", "terminations": ["half a plane of Se, with Cu at 0.64 Å and S at 1.37 Å beneath it as cut", "half a plane of Se, with Cd at 0.63 Å beneath it as cut"]}, "method": {"name": "r²SCAN on a slab", "program": "dft"}, "notes": ["The cut leaves half of one plane on each side, and a face that ends in a whole plane can have very different values.", "The cut breaks 5.7 Cu–Se (2.42 to 2.43 Å), 2.9 Cd–S (2.57 Å), 1.4 Cd–Se (2.65 Å) and 1.4 Ge–Se (2.39 Å) bonds per nm², for the two new faces together.", "The slab's two sides differ, so its energy and stress are their means, and any pair of numbers is in the order of the terminations.", "The slab is bare and stoichiometric. A learned potential (PET-OMat) chose its cut.", "The remaining notes are on the crystal's structure and ground state.", "r²SCAN puts Cu's and Ag's filled d levels too high, so such a compound's gap is typically 0.6 to 1.1 eV too narrow, and can close."], "caution": "Some of these results are doubtful; see the notes after them.", "structure": {"cell": {"a": 8.054, "b": 8.074, "c": 6.76, "beta": 126.05}, "sites": [["Cu", "4b", 0, 0.2356, 0], ["Cd", "2a", 0.4869, 0, 0.4781], ["Ge", "2a", 0.9993, 0, 0.4831], ["Se", "2a", 0.6307, 0, 0.2102], ["Se", "4b", 0.1311, 0.2315, 0.757], ["S", "2a", 0.0929, 0, 0.2239]], "relaxed_in": "r²SCAN", "starting_structure": "a calculated one from the Open Quantum Materials Database", "slab": {"atoms": 64, "thickness_A": 20.3, "surface_cell": {"a": 6.76, "b": 10.57, "gamma": 101.0}}}, "values": {"mean_surface_energy_J_per_m2": null, "ionisation_energy_eV": null, "electron_affinity_eV": null}, "ground_state": {"method": "r²SCAN", "program": "dft", "energy_above_hull_meV_per_atom": 9, "magnetic_order": "none"}, "notes_on_the_results": {"notes": ["As cut, the slab has an electric field inside, from a polar cut or from charge that passes between its sides, and it wasn't relaxed. Another termination of this face needn't have one. Such a field tilts a slab's levels, and makes its energy depend on its thickness. So its figures are unreliable, and none is given as a value."], "on_the_method": {"known_error": "None applies, since it gives no value."}}, "run_times": {"this_property": ["The learned potential PET-OMat, first guess at the structure, which DFT may not use (8 atoms): 13 s on 4 vCPUs (AMD EPYC).", "The learned potential PET-OMat, screening and relaxations of candidate slabs, 3 runs (at most 128 atoms): from 57 s (1 face) to 4.6 min (13 faces) on 16 vCPUs (AMD EPYC), summing to 6.7 min.", "r²SCAN single point, 26 runs: from 17 s (16 atoms, 108 k-points) to 6.2 min (80 atoms, 35 k-points, cell with vacuum) on 16 vCPUs (AMD EPYC), summing to 48 min.", "r²SCAN single point, 5 runs: from 21 s (8 atoms, 175 k-points) to 46 s (8 atoms, 225 k-points) on 4 vCPUs (AMD EPYC), summing to 3.0 min.", "r²SCAN relaxation in a fixed cell, 12 runs (cell with vacuum): from 31 s (24 atoms, 16 k-points, 5 steps) to 6.8 min (80 atoms, 20 k-points, 7 steps) on 16 vCPUs (AMD EPYC), summing to 23 min.", "r²SCAN single point with band energies, 3 runs (cell with vacuum): from 72 s (32 atoms, 25 k-points, bands at 38 k-points) to 3.0 min (64 atoms, 15 k-points, bands at 17 k-points) on 16 vCPUs (AMD EPYC), summing to 5.6 min.", "r²SCAN single point with band energies, 2 runs (8 atoms, bands at 1 k-point): 16 s (80 k-points) and 17 s (5×5×5 k-mesh) on 4 vCPUs (AMD EPYC).", "HSE06 single point with band energies (8 atoms, 80 k-points, bands at 1 k-point): 23 s on 16 vCPUs (AMD EPYC).", "HSE06 single point, 5 runs (cell with vacuum): from 67 s (24 atoms, 9 k-points) to 6.4 min (48 atoms, 6 k-points) on 16 vCPUs (AMD EPYC), summing to 14 min.", "Together these used 26 vCPU-hours.", "These runs were for 6 cuts of its faces together."]}}